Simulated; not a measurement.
{"material": "amorphous Zr₄₂Hf₂₄Al₁₈Ta₁₆ oxide", "family": "amorphous high-κ oxides", "design": {"base": "Zr", "second": "Al", "second_percent": 18, "third": "Ta", "third_percent": 16, "fourth": "Hf", "fourth_percent": 24, "nitrogen": 0}, "nominal_atomic_percent": {"Al": 6.02, "Hf": 8.03, "O": 66.56, "Ta": 5.35, "Zr": 14.05}, "method": "One cell of this glass, which learned potentials quenched from the melt and DFT then relaxed. One cell's values scatter about the glass's. Springs kept the hot anions from pairing. So fast a quench leaves more disorder than a real glass has, and the composition may really crystallise or unmix. VASP then calculated the cells in r²SCAN+rVV10 at one k-point, without spin. A cell counts as relaxed if no force is over 0.15 eV/Å. A learned potential proposes how the ions follow a strain or a field, and directions in which it slides are pinned. That can leave one cell's modulus a fifth too high. The moduli are Voigt's averages, an upper bound. Neighbours are counted within 1.32 times the cation's usual distance to its three nearest anions, and their means are over the cations. The mean bond length averages each kind of bond's median. The formation energy is from the elements' crystals and molecules, whose runs had their own cutoff and k-meshes, with no correction. The electrons' responses are plain r²SCAN's. The spectrum is of independent electrons on a finer mesh, with the empty bands raised by HSE06's shift. Tauc's line is fitted where α is 30,000 to 200,000 per cm, and no gap is given where it ends well below the cells' lowest transitions. The index is at 633 nm, from ε∞ in a finite field, with that spectrum's dispersion.", "check_against_measurements": {"summary": "Against measurements on dense films and bulk glasses of oxides and oxynitrides, this method's mean error, and its root-mean-square error in a change, were: density 1% low and 5% (45 cases); Young's modulus 18% low and 21% (29 cases); index 1% high and 3% (34 cases); dielectric constant κ 3% low and 37% (76 cases); Tauc gap 13% low and 23% (31 cases, and 1 with no value). Over amorphous materials of all sorts, they were 1% high and 2% for 50 bond lengths, and 1% high and 13% for 53 coordination numbers. No formation energy or thermal conductivity was compared.", "properties": {"density": {"bar": "met", "least_change_taken_as_resolved": "12%"}, "Young's modulus": {"bar": "missed, with an error in a change of 21% (23% among films), against a bar of 11% and 64% for predicting no change", "least_change_taken_as_resolved": "26%"}, "refractive index": {"bar": "missed, with an error in a change of 4.1% among films, against a bar of 3.5% and 19% for predicting no change", "least_change_taken_as_resolved": "7%"}, "dielectric constant κ": {"bar": "missed, with an error in a change of 37% (45% among films), against a bar of 15% and 90% for predicting no change", "least_change_taken_as_resolved": "57%"}, "Tauc gap": {"bar": "missed, with an error in a change of 23%, against a bar of 9% and 39% for predicting no change", "least_change_taken_as_resolved": "26%"}, "mean bond length": {"bar": "missed, with an error in a change of 2.7% among films, against a bar of 2% and 22% for predicting no change", "least_change_taken_as_resolved": "4%"}, "mean coordination number": {"bar": "missed, with an error in a change of 13% (15% among films), against a bar of 10% and 69% for predicting no change", "least_change_taken_as_resolved": "17%"}}}, "known_limit": "In the comparison with measurements, five of nine films with much La or Zr had a calculated κ of 1.6 to 1.8 times the measured one, though two of LaLuO₃ had a third too little. So a rise in κ that comes from adding either may not be real.", "atoms_in_the_cell": {"Al": 7, "Hf": 8, "O": 67, "Ta": 5, "Zr": 14}, "density_g_per_cm3": 6.861, "youngs_modulus_gpa": 159.725, "mean_coordination": 6.235, "mean_bond_length_angstrom": 2.063, "formation_energy_ev_per_atom": -3.524, "bulk_modulus_gpa": 133.831, "shear_modulus_gpa": 61.382, "failures": [], "structure_from_the_learned_potential": {"cubic_cell_side_angstrom": 10.584, "positions_angstrom": {"Al": [[8.692, 7.696, 7.019], [0.731, 1.928, 5.5], [5.261, 6.287, 6.42], [5.5, 8.962, 5.962], [1.233, 5.024, 10.28], [9.149, 3.248, 3.98], [1.239, 7.732, 7.268]], "Hf": [[3.571, 7.159, 8.814], [7.19, 5.611, 9.478], [4.544, 6.489, 1.134], [5.578, 0.963, 0.383], [8.741, 1.314, 9.945], [8.999, 0.134, 6.991], [2.739, 9.95, 10.136], [2.829, 4.636, 6.435]], "O": [[6.402, 0.084, 2.165], [1.18, 5.243, 5.496], [5.387, 2.17, 6.998], [2.166, 6.32, 7.603], [5.927, 9.764, 4.395], [3.742, 6.155, 5.426], [2.389, 1.377, 5.93], [4.549, 2.166, 9.726], [10.232, 7.274, 7.894], [5.414, 4.738, 0.356], [9.816, 8.346, 1.72], [1.188, 8.215, 5.575], [8.184, 7.301, 3.121], [10.199, 2.567, 10.31], [0.195, 2.701, 4.04], [7.9, 1.601, 8.147], [4.615, 10.151, 9.033], [5.137, 2.539, 1.962], [8.612, 3.896, 5.543], [2.169, 8.684, 8.432], [0.289, 2.962, 6.829], [0.301, 6.716, 3.347], [7.225, 2.213, 0.345], [8.592, 9.976, 3.258], [4.394, 5.349, 7.807], [8.712, 4.701, 3.047], [3.147, 6.073, 2.441], [3.428, 7.984, 0.137], [8.125, 7.525, 0.047], [0.179, 6.5, 10.538], [4.031, 10.44, 1.099], [10.1, 1.43, 1.983], [0.581, 4.539, 8.68], [2.334, 0.844, 8.799], [5.704, 8.017, 1.905], [1.998, 3.253, 10.454], [3.199, 8.5, 3.86], [6.266, 4.867, 5.982], [8.442, 4.61, 8.083], [10.242, 0.748, 8.509], [7.366, 7.021, 7.968], [8.657, 9.164, 8.42], [6.173, 3.992, 8.743], [0.449, 4.541, 1.407], [8.066, 1.263, 5.557], [5.565, 6.995, 9.765], [0.765, 9.695, 3.378], [9.062, 6.487, 5.693], [6.093, 5.249, 2.926], [3.084, 5.481, 10.093], [3.367, 0.528, 3.616], [6.633, 9.795, 7.046], [6.227, 7.356, 5.323], [8.143, 4.986, 0.564], [8.914, 8.991, 5.838], [1.613, 0.749, 0.921], [3.909, 9.92, 6.173], [4.887, 7.842, 7.368], [0.927, 9.201, 0.122], [0.141, 0.281, 5.768], [2.985, 3.24, 7.981], [7.841, 2.352, 3.116], [6.821, 10.024, 10.383], [2.443, 2.834, 2.519], [9.159, 10.172, 0.39], [3.573, 3.578, 4.858], [5.649, 1.779, 4.404]], "Ta": [[0.159, 10.254, 1.652], [7.159, 0.722, 3.993], [4.012, 2.347, 3.54], [0.947, 2.671, 1.464], [4.311, 3.972, 9.331]], "Zr": [[2.243, 6.64, 4.087], [10.071, 4.906, 6.906], [6.447, 8.824, 8.773], [7.1, 3.188, 6.989], [4.6, 9.512, 2.826], [6.921, 3.823, 1.795], [9.633, 6.13, 1.736], [0.982, 2.399, 8.736], [3.949, 0.971, 7.496], [7.377, 5.803, 4.482], [7.667, 8.941, 1.612], [9.916, 8.253, 9.894], [9.793, 8.337, 4.113], [2.169, 10.059, 5.054]]}}, "structure_relaxed_by_dft": {"cubic_cell_side_angstrom": 10.564, "positions_angstrom": {"Al": [[8.661, 7.717, 6.982], [0.779, 2.031, 5.332], [5.229, 6.268, 6.434], [5.39, 8.933, 5.944], [1.241, 4.998, 10.234], [9.04, 3.227, 3.994], [1.213, 7.709, 7.249]], "Hf": [[3.57, 7.247, 8.861], [7.198, 5.683, 9.438], [4.5, 6.381, 1.18], [5.614, 1.191, 0.606], [8.65, 1.29, 9.904], [9.193, 0.198, 6.955], [2.681, 9.904, 10.185], [2.791, 4.65, 6.526]], "O": [[6.464, 10.552, 2.133], [1.143, 5.246, 5.548], [5.423, 2.171, 7.05], [2.203, 6.354, 7.62], [5.895, 9.689, 4.365], [3.707, 6.173, 5.467], [2.469, 1.605, 5.225], [4.633, 2.061, 9.652], [10.176, 7.205, 7.835], [5.316, 4.63, 0.411], [9.749, 8.214, 1.617], [1.15, 8.207, 5.56], [8.152, 7.31, 3.119], [10.218, 2.492, 10.307], [0.144, 2.816, 3.925], [8.096, 1.692, 8.02], [4.452, 9.583, 9.072], [5.15, 2.541, 2.126], [8.64, 3.834, 5.605], [1.966, 8.629, 8.546], [0.392, 2.894, 6.797], [0.295, 6.666, 3.367], [7.307, 2.386, 0.393], [8.667, 9.925, 3.208], [4.394, 5.327, 7.837], [8.606, 4.686, 3.071], [3.096, 5.961, 2.471], [3.34, 7.934, 0.301], [7.936, 7.755, 10.375], [0.109, 6.457, 10.458], [4.11, 10.444, 1.0], [10.053, 1.427, 2.02], [0.626, 4.478, 8.632], [2.517, 0.766, 8.687], [5.737, 7.944, 1.816], [2.043, 3.217, 10.445], [3.211, 8.427, 3.831], [6.27, 4.886, 5.973], [8.44, 4.697, 8.103], [10.332, 0.632, 8.586], [7.286, 7.059, 7.874], [8.643, 9.197, 8.284], [6.191, 4.019, 8.775], [0.486, 4.524, 1.369], [8.168, 1.166, 5.465], [5.513, 6.949, 9.766], [0.751, 9.583, 3.342], [9.006, 6.52, 5.632], [6.001, 5.378, 2.892], [3.071, 5.479, 10.077], [3.437, 0.374, 3.462], [6.245, 9.964, 7.156], [6.168, 7.37, 5.301], [8.055, 5.193, 0.63], [8.874, 9.042, 5.815], [1.572, 0.731, 0.95], [3.807, 9.922, 6.165], [4.834, 7.791, 7.323], [0.88, 9.172, 0.203], [0.331, 0.352, 5.765], [2.976, 3.248, 8.012], [7.73, 2.347, 3.149], [6.793, 10.488, 10.026], [2.476, 2.78, 2.555], [9.076, 10.127, 0.397], [3.695, 3.744, 4.915], [5.594, 1.673, 4.496]], "Ta": [[0.054, 10.21, 1.679], [7.123, 0.666, 3.997], [3.897, 2.303, 3.785], [0.955, 2.627, 1.5], [4.294, 3.936, 9.313]], "Zr": [[2.251, 6.6, 4.111], [10.067, 4.876, 6.896], [6.433, 8.809, 8.854], [7.086, 3.253, 7.031], [4.58, 9.42, 2.716], [6.871, 3.892, 1.844], [9.703, 6.058, 1.764], [1.068, 2.314, 8.743], [4.38, 0.656, 7.704], [7.294, 5.872, 4.458], [7.655, 8.806, 1.655], [9.916, 8.266, 9.819], [9.779, 8.284, 4.151], [2.198, 10.061, 4.919]]}}, "run_times": ["melt and quench on the learned potential PET-MAD-S 1.6 (with VASP's single points, to correct its pressure), 6 runs (96 to 102 atoms): 5,895 to 7,070 s each on 4 vCPUs (AMD EPYC).", "r²SCAN+rVV10 relaxation in VASP, 6 runs (96 to 102 atoms): 231 to 1,162 s each on 16 vCPUs (AMD EPYC, Intel Xeon).", "r²SCAN response to a field in VASP, 4 runs (96 to 102 atoms): 1,401 to 2,104 s each on 16 vCPUs (AMD EPYC, Intel Xeon).", "r²SCAN+rVV10 force constants in VASP, 4 runs (96 to 102 atoms): 297 to 579 s each on 16 vCPUs (AMD EPYC, Intel Xeon).", "r²SCAN+rVV10 elastic constants in VASP, 5 runs (96 to 102 atoms): 488 to 1,170 s each on 16 vCPUs (AMD EPYC, Intel Xeon).", "HSE06 levels in VASP, 4 runs (96 to 102 atoms): 140 to 292 s each on 16 vCPUs (AMD EPYC, Intel Xeon).", "r²SCAN optical spectrum in VASP, 4 runs (96 to 102 atoms): 431 to 853 s each on 16 vCPUs (AMD EPYC, Intel Xeon).", "r²SCAN+rVV10 elastic constants in VASP, with no result: 878 s on 16 vCPUs (Intel Xeon)."]}